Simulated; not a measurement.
{"material": "amorphous Si₇₃Mg₂₇ oxynitride with 69% N", "nominal_atomic_percent": {"Mg": 11.81, "N": 38.82, "O": 17.44, "Si": 31.93}, "how_its_cells_were_made": "The learned potential PET-MAD-S 1.6 cooled 6 melts of about 101 atoms (starting temperature 3800 to 4300 K) at 84 to 95 K/ps, with its pressure corrected to DFT's, to 45% of their starting temperature, and then to 300 K in a few ps. VASP, in r²SCAN+rVV10 without spin, then relaxed each glass's atoms and volume at 0 K. Springs kept the hot anions from pairing. So fast a quench leaves more disorder than a real glass has, and the composition may really crystallise or unmix.", "cell": "Number 5 of 6. One cell's values scatter about the glass's.", "atoms_in_the_cell": {"Mg": 12, "N": 40, "O": 18, "Si": 33}, "structure": {"method": "A learned potential's quench, last relaxed in r²SCAN+rVV10 by our DFT code.", "cubic_cell_side_angstrom": 10.622, "positions_angstrom": {"Mg": [[8.17, 0.72, 5.92], [4.16, 0.36, 3.06], [2.66, 2.73, 3.41], [3.08, 1.93, 6.5], [0.51, 1.78, 8.39], [8.51, 7.49, 2.3], [1.37, 3.23, 0.42], [1.04, 8.95, 9.93], [3.37, 4.94, 1.78], [9.58, 0.92, 0.22], [6.33, 4.13, 10.21], [1.95, 5.93, 4.81]], "N": [[6.13, 10.14, 2.13], [9.56, 3.59, 2.2], [5.45, 9.22, 7.52], [8.66, 6.14, 0.81], [5.74, 5.56, 4.67], [6.48, 7.34, 2.62], [1.38, 1.01, 10.56], [0.76, 3.4, 7.12], [6.88, 6.97, 6.92], [7.85, 7.92, 9.23], [1.68, 2.04, 4.98], [4.55, 2.53, 2.67], [9.03, 1.92, 9.03], [8.08, 5.09, 8.88], [5.26, 8.32, 4.96], [6.8, 1.55, 7.3], [10.57, 8.21, 8.3], [3.55, 3.49, 0.2], [8.18, 9.92, 7.77], [8.36, 10.41, 4.02], [5.31, 3.6, 8.63], [5.17, 8.83, 10.34], [8.48, 6.1, 3.88], [3.9, 7.17, 8.99], [0.17, 4.56, 4.62], [0.51, 9.99, 4.41], [5.67, 0.25, 4.68], [0.15, 4.09, 9.58], [1.69, 4.04, 2.22], [2.91, 9.81, 8.81], [1.83, 9.14, 1.15], [3.64, 6.82, 1.21], [4.27, 0.71, 0.23], [1.48, 6.1, 7.46], [0.06, 7.27, 5.36], [4.15, 5.97, 6.48], [2.98, 1.95, 8.54], [1.89, 7.41, 3.4], [1.05, 0.31, 7.04], [6.84, 4.53, 2.3]], "O": [[10.0, 8.53, 2.9], [3.21, 4.48, 4.41], [2.79, 4.62, 8.6], [8.18, 3.59, 0.17], [7.03, 4.18, 6.61], [9.94, 1.75, 5.52], [9.22, 5.53, 6.56], [4.75, 3.16, 6.06], [7.19, 1.94, 3.15], [2.09, 8.39, 6.61], [6.07, 2.56, 0.78], [3.98, 8.98, 2.77], [2.38, 0.91, 2.51], [6.93, 0.33, 10.04], [10.39, 0.37, 1.98], [9.76, 9.75, 10.17], [3.57, 10.48, 6.2], [6.07, 6.17, 10.38]], "Si": [[2.76, 8.03, 2.06], [9.63, 5.89, 5.03], [0.62, 8.27, 4.05], [3.77, 3.33, 9.13], [9.11, 3.66, 9.43], [7.64, 0.86, 8.59], [3.18, 6.12, 7.87], [6.03, 3.03, 7.23], [8.45, 4.58, 1.5], [5.72, 10.3, 0.4], [5.53, 6.86, 5.8], [7.78, 6.41, 10.04], [0.24, 4.17, 2.92], [5.08, 9.8, 5.84], [4.43, 2.27, 0.96], [0.7, 0.71, 5.44], [6.89, 0.35, 3.47], [0.69, 7.54, 6.98], [1.44, 0.13, 1.46], [7.76, 5.48, 7.25], [0.44, 3.1, 5.56], [7.02, 8.49, 7.82], [6.21, 2.97, 2.42], [1.02, 4.6, 8.2], [9.21, 8.96, 8.88], [4.48, 4.66, 5.35], [4.36, 8.84, 8.82], [5.53, 8.56, 3.17], [6.86, 5.87, 3.42], [4.72, 7.15, 10.59], [2.32, 9.9, 7.17], [2.91, 0.73, 9.72], [9.82, 10.15, 3.31]]}}, "density": {"method": "The volume that VASP's r²SCAN+rVV10 gave after the learned potential's quench.", "known_error": "It was 4% from the measured density (root mean square) in 45 oxide glasses and dense films.", "g_per_cm3": 2.86}, "thermal_conductivity": {"method": "Calculated by the harmonic theory of Allen and Feldman, in r²SCAN+rVV10 without spin, by our plane-wave PAW DFT code. That relaxed the cell's atoms again at its volume, to 0.003 eV/Å, and found its force constants by perturbation theory, at 500 eV and Γ. They were interpolated to 4×4×4 wavevectors, with the long-ranged forces of the Born charges. A mode's diffusivity sums its couplings to the others by the heat flux, and we gave that sum's delta function a Gaussian's standard deviation of 1.6 meV, which is four spacings of the lower half of the modes. The modes have Bose–Einstein statistics, and the structure is frozen at every temperature. Anharmonicity, the long free paths of sound waves, any electrons' heat and a film's interfaces are left out.", "known_error": "It usually reads low, and it failed its check on films. For about 55 bulk oxide glasses at room temperature, it gave a median 0.8 of the measured value, and 0.65 to 1.1 for eight in ten. About a quarter of those were measured as diffusivities, which we multiplied by our own heat capacities. For 19 oxide and nitride films the median was 0.8 too, but that range was 0.5 to 1.6, and it predicted the changes between one laboratory's films no better than assuming none. In–Zn and In–Ga–Zn oxides read 0.45 to 0.75, and no oxide of Hf or Zr could be checked. Other temperatures are nearly unchecked, and the cold values can be much lower still, as Si₃N₄'s was at 100 K.", "at_300_k_w_per_m_k": 1.28, "along_x_y_and_z_at_300_k_w_per_m_k": [1.28, 1.3, 1.25], "by_temperature_w_per_m_k": {"100 K": 0.509, "150 K": 0.798, "200 K": 1.01, "250 K": 1.17, "300 K": 1.28, "400 K": 1.43, "500 K": 1.52, "600 K": 1.57}}, "dielectric_response": {"method": "Perturbation theory in r²SCAN+rVV10 by our DFT code, on a shifted 2×2×2 mesh, with the ions' part from the harmonic modes at Γ. One soft mode can dominate that part in a cell.", "known_error": "These weren't themselves checked against measurements. In 356 oxide cells both constants were a median 2% above those of a method in VASP, whose static constant erred by about 25% against measured oxides. That one was 1.6 to 1.8 times too high for five of nine films with much La or Zr, and only 0.4 to 0.6 of the four highest measured constants, those of Nb₂O₅, SrTa₂O₆, LaLuO₃ and a bismuth borate.", "electronic_dielectric_constant": 3.54, "static_dielectric_constant": 11.2, "mean_born_charges_e": {"Mg": 2.08, "N": -2.32, "O": -2.0, "Si": 3.15}}, "run_times": ["r²SCAN+rVV10 relaxation, perturbation theory with a field and Allen–Feldman sums in our DFT code (103 atoms): 345 s on 16 vCPUs (AMD EPYC)."]}